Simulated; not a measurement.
{"conductor": "TiSi2 (C54)", "space_group": "Fddd", "boundary": "(132) twin boundary", "disorientation_deg": 82, "series": ["The resistance of grain boundaries in TiSi2 (C54): twins by 180° about the boundary's normal", "The resistance of the (132) twin boundary in C54 conductors"], "method": "Landauer transmission at zero bias between two semi-infinite perfect crystals, from plane-wave PAW DFT in our DFT code, in r²SCAN, PBEsol and LAK (the meta-GGA of Lebeda, Aschebrock and Kümmel), all on one structure. The junction's potential comes from a slab of 276 atoms, with about 15 Å or more of each crystal, k-points that span 57 Å or more, Fermi–Dirac occupations at 300 K and no search for lower electronic states. Each crystal's potential comes from a bulk run of its own. The plane waves fade out smoothly around 360 eV in r²SCAN, 330 eV in PBEsol and 570 eV in LAK. The conductance per area, G, is averaged over the electrons' energies at 300 K, with the atoms at rest, and is summed over 376 inequivalent k-points in r²SCAN, which the program refined. With G₁ and G₂ the perfect crystals' ballistic conductances, the specific resistance is 1/G − (1/G₁ + 1/G₂)/2, a formula that takes the arriving electrons' directions to be randomised. 1 fΩ m² is 10⁻¹⁵ Ω m². In r²SCAN, PBEsol and LAK we left out the program's second self-consistent run, at 300 K and on refined k-points.", "structure_found_by": "The clean boundary is flat, ordered and at 0 K. 1,381 trials on interatomic potentials, ranked by the learned potential PET-MAD, proposed its forms, at the crystal's own composition. r²SCAN relaxed the best in a periodic bicrystal, whose boundaries are about 13 Å apart, and this is the lowest that ended soundly, or the simplest that ties with it. It was then set between two perfect crystals at r²SCAN's lattice, which were held at the offset of that bicrystal's grains, and r²SCAN relaxed the 19 Å between them again, in a slab with about 7 Å or more of each.", "tests": "On 15 ordered grain boundaries in 11 conductors, 25 Å of each crystal in the slab changed the resistance by at most 0.5%. Relaxing a region about 10 Å thicker around each of those boundaries changed its resistance by at most 2%. As a second code, SIESTA with TBtrans repeated 200 of our smaller ordered boundaries in PBEsol, on the same structures and by the same formula. Of those, 95 had a guest, and 183 were drawn at random. It gave no result on 2 more. Our DFT code's whole resistance differed from SIESTA's by a median 1.3%, and by at most 20%.", "lab_check": "We found no usable measurement of the resistance of a boundary or fault in such a compound. On elemental metals' clean boundaries this method missed its lab check, as in earlier studies, since real polycrystals resisted up to several times as much.", "doubts": ["Some of these results are doubtful; see the notes after them."], "results": {"r²SCAN": {"specific_resistance_fOhm_m2": 2.17, "conductance_per_fOhm_m2": 0.2657, "perfect_crystal's_ballistic_conductance_per_fOhm_m2": 0.627, "percent_of_channels_reflected": 57.6, "program's_estimate_of_the_k_sum's_error_in_the_conductance_percent": 0.8}, "PBEsol": {"specific_resistance_fOhm_m2": 2.19, "conductance_per_fOhm_m2": 0.264, "perfect_crystal's_ballistic_conductance_per_fOhm_m2": 0.626, "percent_of_channels_reflected": 57.8, "program's_estimate_of_the_k_sum's_error_in_the_conductance_percent": 0.8}, "LAK": {"specific_resistance_fOhm_m2": 2.14, "conductance_per_fOhm_m2": 0.2684, "perfect_crystal's_ballistic_conductance_per_fOhm_m2": 0.631, "percent_of_channels_reflected": 57.5, "program's_estimate_of_the_k_sum's_error_in_the_conductance_percent": 0.8}}, "range_across_methods_as_percent_of_their_mean": 2.3, "resistivity_that_one_such_boundary_across_a_line_every_10_nm_would_add_uOhm_cm": {"r²SCAN": 21.7, "PBEsol": 21.9, "LAK": 21.4}, "copper_calculated_likewise": {"boundary": "Σ5 (210)[001] symmetric tilt boundary", "specific_resistance_fOhm_m2": {"r²SCAN": 0.142, "PBEsol": 0.14, "LAK": 0.146}, "this_boundary's_over_that": {"r²SCAN": 15, "PBEsol": 16, "LAK": 15}}, "the_boundary": {"about": "In r²SCAN, for the clean boundary in the periodic bicrystal. A bond joins unlike atoms within 3.47 Å. An atom is disturbed if its neighbours lie, as a root mean square, over a tenth of the shortest bond from their places in either grain.", "lattice_constants_A": [4.779, 8.228, 8.521], "energy_J_m2": 1.065, "excess_volume_A3_per_A2": 0.17, "repeat's_area_A2": 80.7, "the_boundary's_plane_is": "a glide plane", "disturbed_atoms_per_nm2": 37.2, "net_bonds_missing_per_nm2": 5.0, "shortest_distances_A": {"bicrystal": {"Si–Si": 2.44, "Si–Ti": 2.47, "Ti–Ti": 3.09}, "bulk": {"Si–Si": 2.52, "Si–Ti": 2.55, "Ti–Ti": 3.19}}}, "its_electrons": {"method": "r²SCAN", "percent_reflected_at_0.15_eV_below_the_Fermi_level_at_it_and_0.15_eV_above": [57, 58, 56], "least_and_most_Bader_charge_e": {"between_the_crystals": {"Si": [-0.85, -0.38], "Ti": [1.2, 1.26]}, "in_the_lower_crystal": {"Ti": 1.25, "Si": -0.62}}}, "structure": {"repeat_in_the_plane_A": [[7.4412, -6.315, 0.0], [5.332, 6.315, 0.0]], "lower_crystal": {"fills_the_heights_below_A": 3.201, "vectors_A": [[5.332, 6.315, 0.0], [-7.4412, 6.315, 0.0], [1.9485, -4.3575, 1.0385]], "atoms_A": [["Ti", 7.903, 4.136, 6.836], ["Ti", 7.36, 4.579, 3.72], ["Si", 7.678, 5.165, -0.408], ["Si", 5.955, 4.878, 1.617], ["Si", 9.148, 4.878, 1.617], ["Si", 5.571, 4.28, 5.823]]}, "atoms_between_A": [["Si", 2.406, 2.475, 3.693], ["Si", 5.605, 2.48, 3.695], ["Ti", 4.162, 4.578, 3.726], ["Ti", 7.357, 4.579, 3.726], ["Si", 3.781, 0.367, 3.749], ["Si", 0.582, 0.364, 3.751], ["Si", 4.366, -1.883, 4.716], ["Si", 7.554, -1.883, 4.728], ["Ti", 6.121, 0.22, 4.753], ["Ti", 9.312, 0.22, 4.762], ["Si", 5.734, -3.992, 4.782], ["Si", 7.877, 2.322, 4.777], ["Si", 11.637, 0.085, 5.784], ["Si", 2.054, 0.08, 5.765], ["Ti", 8.062, -4.134, 5.804], ["Ti", 3.814, 2.188, 5.795], ["Si", 5.573, 4.283, 5.833], ["Si", 9.809, -2.031, 5.829], ["Si", 6.151, 2.031, 6.804], ["Si", 9.351, 2.03, 6.804], ["Ti", 5.763, -2.182, 6.825], ["Ti", 2.584, -2.181, 6.824], ["Si", 4.333, -0.077, 6.831], ["Si", 7.528, -0.082, 6.854], ["Si", 3.841, 4.009, 7.85], ["Si", 8.078, -2.328, 7.861], ["Ti", 0.259, -0.219, 7.885], ["Si", 2.019, 1.886, 7.888], ["Ti", 9.841, -0.214, 7.908], ["Si", 6.276, -4.427, 7.916], ["Si", 2.61, -0.36, 8.821], ["Si", 5.791, -0.367, 8.844], ["Ti", 4.346, 1.758, 8.883], ["Ti", 7.567, 1.745, 8.914], ["Si", 4.006, -2.475, 8.918], ["Si", 6.106, 3.834, 8.932], ["Ti", 9.478, -2.597, 9.965], ["Si", 9.905, 1.566, 9.97], ["Si", 7.712, -4.722, 9.994], ["Ti", 6.304, -2.611, 10.023], ["Si", 11.254, -0.552, 10.04], ["Si", 7.99, -0.506, 10.052], ["Si", 2.588, 1.417, 10.802], ["Si", 5.815, 1.374, 10.831], ["Si", 7.731, 3.548, 10.873], ["Ti", 3.985, -0.658, 10.939], ["Ti", 0.892, -0.723, 10.949], ["Si", 4.483, 3.519, 10.963], ["Si", 9.555, -0.902, 11.922], ["Si", 6.318, -0.818, 12.001], ["Ti", 6.029, -5.117, 12.057], ["Ti", 8.087, 1.293, 12.059], ["Si", 4.537, -2.956, 12.083], ["Si", 7.738, -2.928, 12.156], ["Si", 6.684, 3.387, 13.109], ["Si", 3.482, 3.359, 13.182], ["Ti", 1.701, 1.293, 13.207], ["Ti", 4.974, 1.198, 13.208], ["Si", 5.264, 5.497, 13.264], ["Si", 3.168, -0.902, 13.343], ["Si", 5.537, -2.796, 14.303], ["Ti", 7.279, -0.723, 14.316], ["Ti", 10.371, -0.658, 14.326], ["Si", 8.785, -2.767, 14.393], ["Si", 6.869, -4.941, 14.434], ["Si", 8.974, 1.417, 14.463], ["Si", 1.603, -0.506, 15.214], ["Si", 4.868, -0.552, 15.225], ["Ti", 5.249, 3.704, 15.242], ["Si", 6.657, 1.593, 15.271], ["Si", 3.518, 1.566, 15.296], ["Ti", 3.091, -2.597, 15.3], ["Si", 7.161, -2.481, 16.333], ["Si", 10.392, -2.475, 16.347], ["Ti", 8.622, -4.57, 16.351], ["Ti", 5.4, -4.557, 16.382], ["Si", 12.178, -0.367, 16.421], ["Si", 8.997, -0.36, 16.445], ["Si", 5.221, 1.888, 17.349], ["Ti", 3.455, -0.214, 17.357], ["Si", 8.405, 1.886, 17.377], ["Ti", 6.645, -0.219, 17.38], ["Si", 7.023, 3.987, 17.404], ["Si", 4.896, -2.306, 17.415], ["Si", 1.141, -0.082, 18.411], ["Si", 10.72, -0.077, 18.434], ["Ti", 8.97, -2.181, 18.441], ["Ti", 4.709, 4.133, 18.44], ["Si", 2.964, 2.03, 18.461], ["Si", 7.206, -4.284, 18.462], ["Si", 6.628, -2.032, 19.432], ["Si", 3.423, -2.031, 19.436], ["Ti", 4.869, -4.127, 19.471], ["Ti", 7.008, 2.181, 19.461], ["Si", 5.25, 0.085, 19.481], ["Si", 8.441, 0.08, 19.5], ["Si", 4.68, 2.323, 20.483], ["Si", 8.932, -3.993, 20.488], ["Ti", 2.925, 0.22, 20.504], ["Ti", 7.175, -6.095, 20.512], ["Si", 10.753, -1.883, 20.55], ["Si", 6.499, 4.433, 20.537], ["Si", 10.167, 0.367, 21.516], ["Si", 6.969, 0.364, 21.515], ["Ti", 8.412, -1.736, 21.539], ["Ti", 5.217, -1.737, 21.539], ["Si", 8.793, 2.475, 21.572], ["Si", 6.659, -3.835, 21.57]], "upper_crystal": {"fills_the_heights_above_A": 22.064, "vectors_A": [[-5.332, -6.315, 0.0], [7.4412, -6.315, 0.0], [-1.9485, 4.3575, 1.0385]], "atoms_A": [["Ti", 4.87, -4.136, 19.468], ["Ti", 5.413, -4.579, 16.353], ["Si", 5.095, -5.165, 12.225], ["Si", 6.818, -4.878, 14.25], ["Si", 3.625, -4.878, 14.25], ["Si", 7.202, -4.28, 18.456]]}}, "notes_on_the_results": {"doubts": ["In the transmission's longer slab r²SCAN leaves a force of 0.10 eV/Å on a relaxed atom."]}, "run_times": ["r²SCAN relaxation between two leads, in our DFT code (192 atoms): 85 s on 32 vCPUs (AMD EPYC).", "r²SCAN transmission in our DFT code (276 atoms): 2,237 s on 32 vCPUs (AMD EPYC).", "PBEsol transmission in our DFT code (276 atoms): 1,808 s on 32 vCPUs (AMD EPYC).", "LAK transmission in our DFT code, in which at least one calculation stopped for want of memory (276 atoms): 427 s on 32 vCPUs (AMD EPYC).", "LAK transmission in our DFT code (276 atoms): 334 s on one H100."]}